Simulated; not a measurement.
{"title": "In(CH₃)₃(g) → In(CH₃)₂* + CH₃*, at two bonded surface atoms (bare Al and bare N) on AlN(10-10)", "sort": "dissociative adsorption", "process": "epitaxy on AlN from the vapour, or its doping, pretreatment or contamination", "equation": "In(CH₃)₃(g) → In(CH₃)₂* + CH₃*", "surface": "AlN(10-10): the unreconstructed m-plane. It is clean. The site is two bonded surface atoms (Al and N), which are bare. In the equation, * marks a group on the surface.", "molecules": ["trimethylindium"], "series": [{"series": "dissociative adsorption, as the crystal changes (reaction: In(CH₃)₃(g) → In(CH₃)₂* + CH₃*; face: (10-10); cover of the other sites: none; site: two bonded surface atoms)", "what_changes": "the crystal", "here": "AlN, at two bonded surface atoms (bare Al and bare N)"}, {"series": "dissociative adsorption, as the reaction changes (crystal: AlN; face: (10-10); cover of the other sites: none; at two bonded surface atoms (bare Al and bare N))", "what_changes": "the reaction", "here": "In(CH₃)₃(g) → In(CH₃)₂* + CH₃*"}, {"series": "dissociative adsorption, as the face changes (reaction: In(CH₃)₃(g) → In(CH₃)₂* + CH₃*; crystal: AlN; cover of the other sites: none)", "what_changes": "the face", "here": "(10-10), at two bonded surface atoms (bare Al and bare N)"}, {"series": "dissociative adsorption, as the site changes (reaction: In(CH₃)₃(g) → In(CH₃)₂* + CH₃*; crystal: AlN; face: (10-10); cover of the other sites: none)", "what_changes": "the site", "here": "at two bonded surface atoms (bare Al and bare N)"}], "method": {"slab": "The slab has 6 atomic layers, and was built at the bulk's r²SCAN+rVV10 lattice constants. Its lowest two layers are held, as is the underside's ending of H. The top's reconstruction and cover were chosen, and weren't tested against others. For this record DFT relaxed all but the 48 held atoms of the slab's 112 (Al₄₈N₄₈H₁₆), in a periodic cell of 12.42 by 9.95 Å at 90° (1.23 nm²) that is 25 Å high.", "dft": "Plane-wave PAW DFT in our DFT code, with a cutoff of 510 eV (around which the plane waves fade out), a 2×2 mesh of k-points shifted from Γ by 0.5 and 0.5 of a step, Gaussian smearing of 0.02 eV and a dipole correction. Each gas is one molecule in a box, at the same cutoff. Structures were converged on r²SCAN+rVV10's own forces, to 0.03 eV/Å unless a doubt says otherwise, by our optimiser, in which a learned potential only chooses the next point. Each energy is then a single point with a search for lower electronic states, magnetic ones included. The values in HSE06-D3(BJ), rev-vdW-DF2, RPBE and ωB97M-V are such single points on r²SCAN+rVV10's structures, and not those methods' own minima or saddles. RPBE has no dispersion term, so can put a state that dispersion binds, as it does a large adsorbed molecule, far too high. The values on a finer k-mesh are single points on the same structures. VASP 6.6.1 repeated r²SCAN+rVV10's single points, with its own PAW datasets and a cutoff of 600 eV.", "search": "Paths were searched with the potential PET-MAD (PET-MAD-S 1.6, learned from r²SCAN without spin), with D3(BJ) added. From 2 choices of reacting atoms it relaxed 80 poses with the bonds half made, tried to climb from 16 of them to saddles, and drove the bonds from 10 other starts, and found 6 paths, repeats included. The choices were of these sorts: In(CH₃)₂ goes to the Al atom and CH₃ to the N atom; In(CH₃)₂ goes to the N atom and CH₃ to the Al atom. One of the lowest paths was then tried in DFT. A lower path, or another reaction altogether, may exist. Any barrier between the gas and the path's start wasn't searched for in DFT.", "zero_point_terms": "They are harmonic, from the vibrations of 19 atoms at and around the reacting bonds, with all the others held. Each is for r²SCAN+rVV10's own states, and needn't suit a method whose value is between others."}, "known_errors": ["This sort of step missed our check against measurements. Against 3 measured activation energies of hydrides' and HCl's sticking on Si(001) and Ge(001), with zero-point terms added and the lowest of our mechanisms for each, r²SCAN+rVV10 was off by 0.33 eV on average (98% of their mean size), and too low in each. On the same structures the error was 0.26 eV (77%) in HSE06-D3(BJ), 0.21 eV (62%) in rev-vdW-DF2, 0.19 eV (57%) in RPBE. An apparent activation energy of sticking is only a rough measure of the saddle's energy from the gas.", "In 94 random steps of this kind, a second search with two to four times the tries found a path more than 0.1 eV lower, or one with no barrier, in 6, where barriers averaged 1.0 eV. Six slower ones hadn't ended, and neither search can find a mechanism that wasn't among its routes.", "On our structures, mostly of non-metals, VASP's single points repeated 133 of r²SCAN+rVV10's barriers to 0.008 eV on average (1% of their mean size), and 159 reaction energies to 0.012 eV (1%). A finer k-mesh moved such values by under 0.01 eV on average (under 1%), and by 0.17 eV at most.", "Energies are electronic ones, extrapolated to no smearing, with no zero-point, thermal or entropy terms and no spin–orbit coupling. They hold for this slab and coverage, and the slab's size wasn't varied for this case."], "doubts": ["Some of these results are doubtful; see the notes after them."], "reacting_bonds": {"site_and_mechanism": "In(CH₃)₂ goes to the N atom and CH₃ to the Al atom", "bonds_to_form": ["In113–N6", "C114–Al2"], "bonds_to_break": ["In113–C114"]}, "outcome": "No barrier was found along this path. DFT followed it downhill to the reacted state. It starts 0.55 eV below the reactants apart, with the gas's nearest atom 3.2 Å from one of the surface's.", "values": [{"quantity": "barrier from the path's start to its end", "definition": "No saddle was found, in r²SCAN+rVV10. The other methods didn't test that.", "eV": {"r²SCAN+rVV10": 0.0}}, {"quantity": "reaction energy", "definition": "The energy of the path's end less that of the reactants apart. It's negative where the step releases energy. The product is the minimum in which this path ends, and may not be the lowest.", "eV": {"r²SCAN+rVV10": -2.63, "HSE06-D3(BJ)": -2.84, "rev-vdW-DF2": -2.34, "RPBE": -1.25, "ωB97M-V": -2.67, "r²SCAN+rVV10 on a finer k-mesh": -2.64, "r²SCAN+rVV10 in VASP": -2.67}, "agreement": "The slab's 4 methods with dispersion agree on the sign, and span 0.50 eV, or 19% of r²SCAN+rVV10's value. RPBE, without dispersion, has the same sign as r²SCAN+rVV10.", "zero_point_term_to_add_eV": {"r²SCAN+rVV10": 0.05}}], "states": {"about": "All of these are r²SCAN+rVV10's, unless a key names another method. An atom's number is its place in the cell, and a bonded neighbour is any atom within about 1.3 times the sum of the covalent radii, which at a saddle can be a mere contact. Energies count from the surface before the step, with any arriving gas far away. A slab's gap and edges are those of the whole thin slab at its k-points, surface states and underside included, so they aren't the material's own. Those points omit Γ, so they can overstate even the slab's gap, and serve only to compare states. Where a molecule has no bound empty level, its LUMO is a state of its box. The dipole is the whole cell's, and is positive where its positive end is on top.", "in_order": [{"state": "the surface before the step", "is": "a minimum", "bonded_neighbours_Å": {"Al2": "N6 1.76, N22 1.84, N23 1.84", "N6": "Al2 1.76, Al26 1.83, Al27 1.83"}, "bader_charges_e": {"Al2": 2.43, "N6": -2.42}, "gap_eV": {"r²SCAN+rVV10": 3.45, "HSE06-D3(BJ)": 4.18}, "band_edges_from_the_vacuum_eV": {"r²SCAN+rVV10": {"highest_filled": -5.82, "lowest_empty": -2.37}, "HSE06-D3(BJ)": {"highest_filled": -6.3, "lowest_empty": -2.12}}, "dipole_e_Å": 0.98}, {"state": "the arriving gas", "is": "a molecule of InC₃H₉", "lengths_Å": {"In113–C114": 2.17}, "bonded_neighbours_Å": {"In113": "C122 2.17, C118 2.17, C114 2.17", "C114": "H116 1.09, H117 1.09, H115 1.09, In113 2.17"}, "bader_charges_e": {"In113": 1.23, "C114": -0.38}, "homo_lumo_gap_eV": {"r²SCAN+rVV10": 4.76, "HSE06-D3(BJ)": 5.4}}, {"state": "the path's start", "is": "no minimum, but the point from which DFT's free relaxation began, as the potential's search placed it", "energy_eV": -0.55, "lengths_Å": {"In113–N6": 3.6, "C114–Al2": 3.64, "In113–C114": 2.19}}, {"state": "the path's end", "is": "a minimum", "energy_eV": -2.63, "lengths_Å": {"In113–N6": 2.15, "C114–Al2": 2.0, "In113–C114": 2.91}, "bonded_neighbours_Å": {"Al2": "N6 1.90, N22 1.90, N23 1.91, C114 2.00", "N6": "Al27 1.86, Al26 1.87, Al2 1.90, In113 2.15", "In113": "N6 2.15, C122 2.15, C118 2.19", "C114": "H115 1.09, H117 1.10, H116 1.11, Al2 2.00"}, "bader_charges_e": {"Al2": 2.48, "N6": -2.27, "In113": 1.32, "C114": -0.73, "sum over the atoms from the gas": -0.24}, "gap_eV": {"r²SCAN+rVV10": 3.18, "HSE06-D3(BJ)": 3.94}, "dipole_e_Å": 1.14}]}, "structures": {"about": "Positions in Å of the reacting groups and the atoms that hold them, with the vacuum along +z. The slab is periodic in its plane, so two bonded atoms may be printed a cell apart. The minima and saddles are r²SCAN+rVV10's.", "the path's start": "Al2 4.65 2.57 13.58; N6 4.66 4.33 13.79; N22 3.11 1.85 12.89; N23 6.21 1.86 12.89; Al26 3.11 4.92 12.99; Al27 6.20 4.92 12.98; In113 4.67 3.89 17.37; C114 3.90 1.87 17.07; H115 3.70 1.51 18.09; H116 2.96 1.83 16.53; H117 4.60 1.15 16.63; C118 3.22 5.37 18.01; H119 2.94 5.11 19.03; H120 3.62 6.38 18.02; H121 2.32 5.34 17.39; C122 6.79 4.10 17.82; H123 7.39 4.14 16.91; H124 6.98 4.99 18.41; H125 7.11 3.22 18.39", "the path's end": "Al2 4.64 2.47 13.85; N6 4.66 4.37 13.75; N22 3.12 1.87 12.87; N23 6.18 1.88 12.90; Al26 3.09 4.92 12.91; Al27 6.23 4.91 12.90; In113 4.71 4.90 15.83; C114 4.47 2.00 15.79; H115 5.42 1.90 16.33; H116 3.82 2.61 16.43; H117 4.02 1.00 15.81; C118 3.04 6.26 16.22; H119 2.80 6.30 17.28; H120 3.28 7.29 15.91; H121 2.18 5.87 15.66; C122 6.43 4.61 17.08; H123 7.27 4.27 16.46; H124 6.70 5.55 17.57; H125 6.21 3.87 17.85"}, "notes_on_the_results": {"doubts": ["Off the path, the search met a minimum at -2.98 eV in r²SCAN+rVV10, in which bonds have already changed (Al2–C122 and N7–In113 formed, and In113–C114 and In113–C122 parted). So there may be an easier way, and no value counts from it."]}, "run_times": ["relaxations with the learned potential PET-MAD and D3(BJ) (112 atoms): 51 s on 8 vCPUs (AMD EPYC).", "search for the step's paths with the learned potential PET-MAD and D3(BJ) (125 atoms): 5,599 s on 16 vCPUs (AMD EPYC).", "r²SCAN+rVV10 relaxation in our DFT code, with the learned potential PET-MAD choosing the steps, 4 runs (112 to 125 atoms): 81 to 107 s each on 16 vCPUs (AMD EPYC).", "r²SCAN+rVV10 single point in our DFT code, with a search for lower electronic states, 7 runs (112 to 125 atoms): 95 to 252 s each on 16 vCPUs (AMD EPYC, Intel Xeon).", "r²SCAN+rVV10 relaxation of a molecule in our DFT code, with the learned potential PET-MAD choosing the steps (13 atoms): 17 s on 8 vCPUs (AMD EPYC).", "r²SCAN+rVV10 single point of a molecule in our DFT code, with a search for lower electronic states, 2 runs (13 atoms): 26 to 48 s each on 8 vCPUs (AMD EPYC).", "r²SCAN+rVV10 search for saddles and their ends in our DFT code, with the learned potential PET-MAD choosing the steps (125 atoms): 302 s on 16 vCPUs (AMD EPYC).", "rev-vdW-DF2 single point of a molecule in our DFT code, with a search for lower electronic states (13 atoms): 21 s on 8 vCPUs (AMD EPYC).", "RPBE single point of a molecule in our DFT code, with a search for lower electronic states (13 atoms): 12 s on 8 vCPUs (AMD EPYC).", "HSE06-D3(BJ) single point of a molecule in our DFT code, with a search for lower electronic states (13 atoms): 28 s on 8 vCPUs (AMD EPYC).", "ωB97M-V single point of a molecule in our DFT code, with a search for lower electronic states (13 atoms): 71 s on 8 vCPUs (AMD EPYC).", "rev-vdW-DF2 single point in our DFT code, with a search for lower electronic states (112 atoms): 79 s on 16 vCPUs (AMD EPYC).", "RPBE single point in our DFT code, with a search for lower electronic states (112 atoms): 56 s on 16 vCPUs (AMD EPYC).", "HSE06-D3(BJ) single point in our DFT code, with a search for lower electronic states (112 atoms): 18 s on one H200.", "ωB97M-V single point in our DFT code, with a search for lower electronic states (112 atoms): 44 s on one H200.", "rev-vdW-DF2 single points on 2 structures in our DFT code, with a search for lower electronic states (125 atoms): 162 s on 16 vCPUs (AMD EPYC).", "RPBE single points on 2 structures in our DFT code, with a search for lower electronic states (125 atoms): 145 s on 16 vCPUs (AMD EPYC).", "HSE06-D3(BJ) single points on 2 structures in our DFT code, with a search for lower electronic states (125 atoms): 33 s on one H200.", "ωB97M-V single points on 2 structures in our DFT code, with a search for lower electronic states (125 atoms): 93 s on one H200.", "r²SCAN+rVV10 single points on 2 structures in our DFT code, with a search for lower electronic states (125 atoms): 546 s on 16 vCPUs (AMD EPYC).", "r²SCAN+rVV10 force constants by finite differences in our DFT code, 3 runs (112 to 125 atoms): 480 to 1,929 s each on 16 vCPUs (AMD EPYC).", "r²SCAN+rVV10 force constants by finite differences in our DFT code (13 atoms): 400 s on 8 vCPUs (AMD EPYC)."]}